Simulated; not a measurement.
{"formula": "NdYb3S6", "space_group": "P2_1/m", "property": "orbital make-up of the electronic states", "method": {"name": "r²SCAN+rVV10, with Löwdin's projections of the states", "program": "our DFT code", "known_error": "In our tests on 61 crystals, our DFT code and VASP agreed within 0.05 eV on a centre and 1 point on a share nine times in ten, but another choice of orbitals often changes a share by 10 to 60% of itself, and typically moves a centre by 0.1 eV, or by 0.3 for an early metal's d and 0.7 for a metal's p."}, "notes": ["Our DFT code projects the states on free atoms' orbitals, made orthogonal by Löwdin's method, and our own script averages over energy, so counts and shares are approximate.", "A shell's centre is the mean energy of the middle 80% of its filled states, over all its element's atoms, and its marks are the means around their 10% and 90% points. Its count includes its share of the bonds, so a formally empty shell has one too.", "Energies are from the Fermi level, and states are counted down to −12 eV, or −17 for Nd 5d, Yb 5d and S 3p. A shell may have gaps between its marks, so its centre is a mean and needn't be a level. Weight in a distant band can pull a mark far out, and the centre too.", "Densities of states are of both spins, and are converged to about 5%, except beside narrow peaks and in dips. Those at the Fermi level are averaged over about 0.1 eV, so beside a steep edge they take in its tail.", "The rest of the states lies in shells that aren't named, such as most elements' outer s, or in no orbital, as between the atoms. Most metals' empty p shells aren't projected on, so their neighbours' counts and shares take in part of that weight.", "The d shells of Nd and Yb are wide enough to take in part of the neighbours' states, so their weight in the filled states and at the Fermi level can be too high.", "These states are calculated without spin–orbit coupling, which would split Yb 4f.", "The remaining notes are on the crystal's structure and ground state.", "Nd is calculated as trivalent, with its 4f electrons held in the core, so their moment and levels are left out. Its PAW file is pslibrary's, regenerated with an added f projector that was set by agreement with VASP.", "r²SCAN binds trivalent Yb too weakly, by about 0.6 eV for each Yb atom beyond its usual error, and divalent YbCl₂ by 0.4, in our tests against measurement. It also puts Yb's filled 4f levels too high, which narrows the gap of a compound of divalent Yb or closes it.", "r²SCAN+rVV10 can give a metal moments that are too large, or that the real one lacks, and can choose the wrong order."], "caution": "The crystal's structure or ground state is in some doubt; see the notes after the results.", "structure": {"cell": {"a": 11.199, "b": 3.951, "c": 10.828, "beta": 108.45}, "sites": [["Nd", "2e", 0.1985, 0.25, 0.0526], ["Yb", "2e", 0.0015, 0.25, 0.685], ["Yb", "2e", 0.3339, 0.25, 0.4457], ["Yb", "2e", 0.5854, 0.25, 0.1615], ["S", "2e", 0.1079, 0.25, 0.4752], ["S", "2e", 0.2528, 0.25, 0.8025], ["S", "2e", 0.5544, 0.25, 0.393], ["S", "2e", 0.595, 0.25, 0.9173], ["S", "2e", 0.7704, 0.25, 0.7326], ["S", "2e", 0.9607, 0.25, 0.1158]], "relaxed_in": "r²SCAN+rVV10", "starting_structure": "a calculated one from the Materials Project"}, "values": {"filled_shells": {"Nd 5d": {"electrons_per_atom": 1.8, "centre_eV": null, "lower_mark_eV": null, "upper_mark_eV": -0.9}, "Yb 5d": {"electrons_per_atom": 1.9, "centre_eV": null, "lower_mark_eV": null, "upper_mark_eV": -1.1}, "Yb 4f": {"electrons_per_atom": 13.3, "centre_eV": -1.63, "lower_mark_eV": -2.4, "upper_mark_eV": -0.9}, "S 3p": {"electrons_per_atom": 4.6, "centre_eV": -2.04, "lower_mark_eV": -3.6, "upper_mark_eV": -0.6}}, "states_at_the_fermi_level_per_eV_per_atom": 0.54, "mean_states_per_eV_per_atom_in_ranges_from_the_fermi_level": {"−1.5 to 0 eV": 1.59, "−0.3 to 0 eV": 0.4, "0 to 0.3 eV": 0.87, "0 to 1.5 eV": 0.19}, "shares_at_the_fermi_level_percent": {"Yb 4f": 74, "S 3p": 22, "Yb 5d": 2, "Nd 5d": 1, "the rest": 1}, "states_at_the_fermi_level_per_eV_per_atom_of_its_element": {"Nd 5d": 0.03, "Yb 5d": 0.032, "Yb 4f": 1.33, "S 3p": 0.2}}, "ground_state": {"method": "r²SCAN+rVV10", "program": "our DFT code", "energy_above_hull_meV_per_atom": 53, "magnetic_order_without_the_4f_moments_of_Nd": "antiferromagnetic"}, "notes_on_the_results": {"notes": ["Part of Nd 5d lies far down, among the s bands, which pull its lower mark down to −10.6 eV, and can pull its centre too, which comes out at −3.13 eV, so neither is given as a value.", "Part of Yb 5d lies far down, among the s bands, which pull its lower mark down to −11.9 eV, and can pull its centre too, which comes out at −4.56 eV, so neither is given as a value.", "Within 1.5 eV of the Fermi level the density of states, per eV and atom and averaged over about 0.1 eV, is highest (3.51) at −0.95 eV. It stays above half of that from −1.23 to −0.78 eV. Within 1.5 eV of the Fermi level it is lowest (0.000) at +1.15 eV.", "The remaining notes are on the crystal's structure and ground state.", "The crystal's relaxation moved far from the starting structure.", "With an open 4f shell on Yb, the crystal may really have a gap: in our tests r²SCAN left none in NaYbS₂, to which HSE06 gave 2.2 eV."]}, "run_times": {"this_property": ["Our DFT code, r²SCAN+rVV10 single point with density of states, with its SCF unconverged (20 atoms, 144 k-points, 833-point k-mesh for the density of states, spin-polarised): 13 min on 16 vCPUs (AMD EPYC).", "Our DFT code, r²SCAN+rVV10 single point with density of states (20 atoms, 144 k-points, 833-point k-mesh for the density of states, spin-polarised): 17 min on 32 vCPUs (AMD EPYC).", "Together these used 13 vCPU-hours."]}}